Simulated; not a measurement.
{"formula": "Ca3Hf2ZrAs6", "space_group": "C2/m", "property": "orbital make-up of the electronic states", "method": {"name": "r²SCAN, with Löwdin's projections of the states", "program": "our DFT code", "known_error": "In our tests on 61 crystals, our DFT code and VASP agreed within 0.05 eV on a centre and 1 point on a share nine times in ten, but another choice of orbitals often changes a share by 10 to 60% of itself, and typically moves a centre by 0.1 eV, or by 0.3 for an early metal's d and 0.7 for a metal's p."}, "notes": ["Our DFT code projects the states on free atoms' orbitals, made orthogonal by Löwdin's method, and our own script averages over energy, so counts and shares are approximate.", "A shell's centre is the mean energy of the middle 80% of its filled states, over all its element's atoms, and its marks are the means around their 10% and 90% points. Its count includes its share of the bonds, so a formally empty shell has one too.", "Energies are from the Fermi level, and states are counted down to −17 eV. A shell may have gaps between its marks, so its centre is a mean and needn't be a level. Weight in a distant band can pull a mark far out, and the centre too.", "Densities of states are of both spins, and are converged to about 5%, except beside narrow peaks and in dips. Those at the Fermi level are averaged over about 0.1 eV, so beside a steep edge they take in its tail.", "The rest of the states lies in shells that aren't named, such as most elements' outer s, or in no orbital, as between the atoms. Most metals' empty p shells aren't projected on, so their neighbours' counts and shares take in part of that weight.", "The empty d shell of Ca is projected on for the shares, and not for the counts.", "The d shell of Ca is wide enough to take in part of the neighbours' states, so its weight at the Fermi level can be too high.", "These states are calculated without spin–orbit coupling, which would split Hf 5d."], "values": {"filled_shells": {"Hf 5d": {"electrons_per_atom": 2.7, "centre_eV": null, "lower_mark_eV": null, "upper_mark_eV": -1.5}, "Zr 4d": {"electrons_per_atom": 2.8, "centre_eV": null, "lower_mark_eV": null, "upper_mark_eV": -1.4}, "As 4s": {"electrons_per_atom": 1.6, "centre_eV": -10.65, "lower_mark_eV": -11.3, "upper_mark_eV": -9.0}, "As 4p": {"electrons_per_atom": 4.3, "centre_eV": -2.56, "lower_mark_eV": -4.2, "upper_mark_eV": -1.1}}, "states_at_the_fermi_level_per_eV_per_atom": 0.11, "mean_states_per_eV_per_atom_in_ranges_from_the_fermi_level": {"−1.5 to 0 eV": 0.36, "−0.3 to 0 eV": 0.1, "0 to 0.3 eV": 0.12, "0 to 1.5 eV": 0.32}, "shares_at_the_fermi_level_percent": {"As 4p": 40, "Hf 5d": 24, "Ca 3d": 17, "Zr 4d": 16, "the rest": 4}, "states_at_the_fermi_level_per_eV_per_atom_of_its_element": {"Ca 3d": 0.076, "Hf 5d": 0.16, "Zr 4d": 0.21, "As 4s": 0.001, "As 4p": 0.092}}, "structure": {"cell": {"a": 6.836, "b": 11.848, "c": 7.149, "beta": 108.61}, "sites": [["Ca", "2a", 0, 0, 0], ["Ca", "4g", 0, 0.3342, 0], ["Hf", "4h", 0, 0.1668, 0.5], ["Zr", "2d", 0, 0.5, 0.5], ["As", "4i", 0.2392, 0, 0.7245], ["As", "8j", 0.2428, 0.3322, 0.7248]], "relaxed_in": "r²SCAN", "starting_structure": "a calculated one from the Alexandria database"}, "ground_state": {"method": "r²SCAN", "program": "our DFT code", "energy_above_hull_meV_per_atom": 0, "magnetic_order": "none"}, "notes_on_the_results": {"notes": ["Part of Hf 5d lies far down, among the s bands, which pull its lower mark down to −9.1 eV, and can pull its centre too, which comes out at −3.23 eV, so neither is given as a value.", "Part of Zr 4d lies far down, among the s bands, which pull its lower mark down to −8.0 eV, and can pull its centre too, which comes out at −2.93 eV, so neither is given as a value.", "Within 1.5 eV of the Fermi level the density of states, per eV and atom and averaged over about 0.1 eV, is highest (0.73) at −1.30 eV. Within 1.5 eV of the Fermi level it is lowest (0.10) at −0.15 eV."]}, "run_times": {"this_property": ["Our DFT code, r²SCAN single point with density of states, 2 runs (12 atoms, 6×6×6 k-mesh, 1,440-point k-mesh for the density of states): 75 to 80 s each on 16 vCPUs (AMD EPYC).", "Of these, the runs added for the analysis of the shells (methods run: r²SCAN) used 20 vCPU-minutes.", "Of these, the runs added for the analysis of the Fermi level (methods run: r²SCAN) used 21 vCPU-minutes.", "A calculation may also rest on runs that weren't added for it."]}}